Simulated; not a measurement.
{"formula": "Cs2Pt3Se4", "space_group": "Fmmm", "property": "dielectric response", "method": {"name": "r²SCAN perturbation theory for the field, and r²SCAN+rVV10 finite displacements for the vibrations, at 0 K", "program": "dft", "known_error": "In our tests against measurements, in r²SCAN, electronic permittivities over 5, in transition metals' compounds, were typically 16% too high (12 crystals), and static ones under 20 in those compounds were 13% off (10, mostly measured at room temperature)."}, "notes": ["In our tests on crystals that have gaps under 1.5 eV and no Pb or Bi, the electronic permittivity was up to 40% off.", "The indices and the reflectance, at normal incidence, hold well below the gap and above the vibrations, and the polarisability is by Clausius and Mossotti's relation. A single permittivity is a mean over directions, and the single index and the reflectance follow from the mean electronic permittivity. The principal indices are listed lowest first, and the birefringence is their spread.", "Tensors have x along a and y in the plane of a and b, and a Born tensor is that of the atom at its site's listed position, with a row for each direction of the field. An element's sites are numbered in the structure's order.", "The listed frequencies are harmonic, at Γ and transverse, with each degenerate set given once. Stability away from Γ wasn't calculated.", "The values leave out spin–orbit coupling.", "The remaining notes are on the crystal's structure and ground state.", "The gap in r²SCAN+rVV10 is typically 20 to 30% too narrow, by our tests."], "values": {"static_permittivity": 9.03, "electronic_permittivity": 6.56, "ionic_permittivity": 2.47, "refractive_index": 2.56, "principal_refractive_indices": [2.209, 2.703, 2.737], "birefringence": 0.529, "reflectance_below_the_gap": 0.192, "electronic_polarisability_Å3_per_formula_unit": 39.8, "static_permittivity_tensor": [[9.72, 0, 0], [0, 10.0, 0], [0, 0, 7.36]], "electronic_permittivity_tensor": [[7.31, 0, 0], [0, 7.49, 0], [0, 0, 4.88]], "born_charges_e": [{"site": "Cs", "mean": 1.48, "tensor": [[1.47, 0, 0], [0, 1.66, 0], [0, 0, 1.32]]}, {"site": "Pt1", "mean": 0.36, "tensor": [[-0.67, 0, 0], [0, 1.34, 0], [0, 0, 0.42]]}, {"site": "Pt2", "mean": 0.38, "tensor": [[0.83, 0.91, 0], [0.96, -0.17, 0], [0, 0, 0.48]]}, {"site": "Se", "mean": -1.02, "tensor": [[-0.98, 0, 0], [0, -1.08, 0.11], [0, 0.04, -1.0]]}], "infrared_active_frequencies_cm-1": [52, 59, 61, 65, 86, 98, 98, 134, 183, 192, 207, 210, 225], "permittivity_that_each_adds": [0.73, 0.63, 0.08, 0.73, 0.01, 0.0, 0.0, 0.0, 0.0, 0.08, 0.1, 0.09, 0.0], "other_optical_frequencies_cm-1": [53, 59, 68, 88, 163, 164, 183, 183, 184, 202, 239], "highest_polar_longitudinal_frequency_cm-1": 225}, "structure": {"cell": {"a": 6.613, "b": 11.379, "c": 13.627}, "sites": [["Cs", "8i", 0, 0, 0.3525], ["Pt", "4a", 0, 0, 0], ["Pt", "8e", 0.25, 0.25, 0], ["Se", "16m", 0, 0.1674, 0.1157]], "relaxed_in": "r²SCAN+rVV10", "starting_structure": "a calculated one from the Materials Project"}, "ground_state": {"method": "r²SCAN+rVV10", "program": "dft", "energy_above_hull_meV_per_atom": 0, "magnetic_order": "none"}, "notes_on_the_results": {"notes": ["Of the 2.47 that the ions add to the mean permittivity, 0.73 comes from the vibration at 52 cm⁻¹ (kinetic energy 74% Cs and 16% Pt), 0.73 from that at 65 cm⁻¹ (77% Cs and 16% Pt) and 0.63 from that at 59 cm⁻¹ (69% Cs and 24% Pt). The polar vibrations' mean frequency, weighted by what each adds and taken over inverse squares, is 61 cm⁻¹.", "The lowest optical vibration's kinetic energy is 74% Cs and 16% Pt, and the highest one's 100% Se.", "The structure's symmetry forbids piezoelectricity."]}, "run_times": {"this_property": ["r²SCAN+rVV10 finite-difference Γ-point phonons with their ground state (9 atoms, 63 k-points): 43 s on 16 vCPUs (AMD EPYC).", "r²SCAN DFPT permittivity and Born charges with their ground state (9 atoms, 63 k-points, 243-point k-mesh for the density and further k-points of its own for the field's response): 55 s on 16 vCPUs (AMD EPYC).", "Together these used 26 vCPU-minutes."]}}